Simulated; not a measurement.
{"series": "Core levels after adsorption of F on hydroxylated SiO₂", "what_changes": "its form and face", "about": "These values are gathered from the members' own records, and the series may have further members that aren't given here. A pair of members is compared in the methods that have both. The methods disagree on it if two put it in opposite orders, each by more than any stated margin, and it's otherwise too close to tell if one is within that margin. Signs are counted likewise. A percentage is null where the mean size is within the margin. Agreement between methods doesn't show that they're right.", "quantities": [{"quantity": "F 1s binding energy from the clean face's vacuum level, in eV", "methods_and_checks": ["Plane-wave PAW DFT in VASP 6.6.1, as the difference of total energies with and without a core hole, corrected on a surface for the hole's periodic images. Each functional takes the same structure, which r²SCAN+rVV10 in our DFT code relaxed, mostly from a learned potential's proposal. Each element's binding energies are tied to one measured line, so the functionals' agreement on their size shows little, and it's their changes between members that test them. The runs have a frozen core, and on our test molecules r²SCAN's 2p shifts of Al, Si, P and S were on average 6 to 7% larger than all-electron PySCF's, by up to 0.6 eV, and some metals' were off by as large a share or more. A small shift whose initial- and final-state parts nearly cancel can be off by a larger one. A member with unlike atoms of an element gives the sort that its note names. Unless the quantity names an element, that atom can be of another element from one member to the next, as the one that binds comes first. Outside metals each face has its own zero, its vacuum level, so a change of binding energy between faces includes that of their potentials, and spectra wouldn't show it as it stands. Members can differ in their site and coverage, and their own records have the known errors."], "members": [{"member": "α-cristobalite SiO₂(101) with 4.9 single silanols per nm²", "note": "1s of F, bonded to Si of the surface; its sort is unchecked against measurements", "r²SCAN": 692.33, "HSE06": 692.26, "PBEsol": 692.3}, {"member": "amorphous SiO₂ with 4.1 OH per nm²", "note": "1s of F, bonded to Si of the surface; its sort is unchecked against measurements", "r²SCAN": 693.0, "HSE06": 692.97, "PBEsol": 692.91}], "agreement": {"margin": 0.1, "all methods": {"on_each_member's_sign": {"agree": 2, "disagree": 0}, "on_each_pair's_order": {"agree": 1, "disagree": 0}}, "HSE06 against r²SCAN": {"on_each_member's_sign": {"agree": 2, "disagree": 0}, "on_each_pair's_order": {"agree": 1, "disagree": 0}, "mean_difference": -0.05, "mean_absolute_difference_as_percent_of_the_mean_size": 0.0, "mean_absolute_difference_in_changes_between_members_as_percent_of_their_mean_size": 6.0}, "PBEsol against r²SCAN": {"on_each_member's_sign": {"agree": 2, "disagree": 0}, "on_each_pair's_order": {"agree": 1, "disagree": 0}, "mean_difference": -0.06, "mean_absolute_difference_as_percent_of_the_mean_size": 0.0, "mean_absolute_difference_in_changes_between_members_as_percent_of_their_mean_size": 9.0}}}, {"quantity": "shift from the substrate's own line, of a surface atom that the species has changed, in eV", "methods_and_checks": ["Plane-wave PAW DFT in VASP 6.6.1, as the difference of total energies with and without a core hole, corrected on a surface for the hole's periodic images. Each functional takes the same structure, which r²SCAN+rVV10 in our DFT code relaxed, mostly from a learned potential's proposal. Each element's binding energies are tied to one measured line, so the functionals' agreement on their size shows little, and it's their changes between members that test them. The runs have a frozen core, and on our test molecules r²SCAN's 2p shifts of Al, Si, P and S were on average 6 to 7% larger than all-electron PySCF's, by up to 0.6 eV, and some metals' were off by as large a share or more. A small shift whose initial- and final-state parts nearly cancel can be off by a larger one. A member with unlike atoms of an element gives the sort that its note names. Unless the quantity names an element, that atom can be of another element from one member to the next, as the one that binds comes first. Outside metals each face has its own zero, its vacuum level, so a change of binding energy between faces includes that of their potentials, and spectra wouldn't show it as it stands. Members can differ in their site and coverage, and their own records have the known errors."], "members": [{"member": "α-cristobalite SiO₂(101) with 4.9 single silanols per nm²", "note": "2p3/2 of surface Si bonded to 3 O, and to F of the species; its sort is unchecked against measurements", "r²SCAN": 0.48, "HSE06": 0.48, "PBEsol": 0.47}, {"member": "amorphous SiO₂ with 4.1 OH per nm²", "note": "2p3/2 of surface Si bonded to 3 O, and to F of the species; its sort is unchecked against measurements", "r²SCAN": 0.7, "HSE06": 0.71, "PBEsol": 0.71}], "agreement": {"margin": 0.1, "all methods": {"on_each_member's_sign": {"agree": 2, "disagree": 0}, "on_each_pair's_order": {"agree": 1, "disagree": 0}}, "HSE06 against r²SCAN": {"on_each_member's_sign": {"agree": 2, "disagree": 0}, "on_each_pair's_order": {"agree": 1, "disagree": 0}, "mean_difference": 0.005, "mean_absolute_difference_as_percent_of_the_mean_size": 0.8, "mean_absolute_difference_in_changes_between_members_as_percent_of_their_mean_size": 4.5}, "PBEsol against r²SCAN": {"on_each_member's_sign": {"agree": 2, "disagree": 0}, "on_each_pair's_order": {"agree": 1, "disagree": 0}, "mean_difference": 0.0, "mean_absolute_difference_as_percent_of_the_mean_size": 1.7, "mean_absolute_difference_in_changes_between_members_as_percent_of_their_mean_size": 9.1}}}]}